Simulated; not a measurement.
{"material": "amorphous SiO₂/largely crystalline HfO₂ with an oxide layer of Rb", "family": "dipole layers between amorphous silica and largely crystalline hafnia", "design": {"dopant": "Rb", "codopant": null, "share": 50}, "added_cations_1e14_per_cm2": {"Rb": 7.26}, "method": "Learned potentials made this structure. NEP89 quenched the two films, and PET-MAD relaxed them, and then, with every mass set to 25 u, melted the middle of the stack at 5000 K, held it at 3200 K for 4.5 ps, cooled it to 1400 K in 9 ps and then to 100 K, and relaxed it. r²SCAN at 500 eV (PAW, Γ point, dipole correction) then relaxed it for up to 12 steps, towards 0.12 eV/Å. Atoms tagged 0 stayed where the potentials put them, and those tagged 2 moved as one body. The undoped stacks' and crystalline oxides' values were calculated beforehand in the DFT code, with the same PAW files. A threshold shift is the vacuum step of a blank, which is the same stack with a layer of HfO₂, less this stack's.", "check_against_measurements": "This method missed its check: for six elements, differences between mean shifts were 0.32 V off, where 0.25 was allowed and predicting no change gives 0.44. That supports a large change's direction, and not its size. The other quantities are unchecked. No measured shift was compared for Rb.", "limits": "There is no silicon channel, gate metal or fixed charge, and the layer was put at the interface by hand. The potentials have no explicit long-range electrostatics. PET-MAD's energies favour large dipoles more than r²SCAN's do, so it probably exaggerates differences between layers. The slab's free faces can set its gap. The melt's height is fixed by an assumed volume for each oxide, which the added thickness mostly repeats.", "note": "This is one small glass. Its step scatters from glass to glass by 0.6 to 1.2 V, depending on the layer, so only the mean of many is a prediction. A state's shares are as the DFT code divides it among the atoms, and another division would give other shares.", "zero_of_the_shifts": "The blank only adds HfO₂ to HfO₂, which should shift nothing, yet its vacuum step lies 0.26 ± 0.05 V from that of the stack with no layer, for an unknown cause. So the zero of these shifts is unsure by about that much, and those from the blank were mostly more negative than the measured ones.", "threshold_shift_of_all_cells_V": {"mean": -2.166, "standard_error": 0.126, "cells": 112, "mean_from_the_stack_with_no_layer": -1.906}, "r2SCAN": {"vacuum_step_hafnia_less_silica_eV": 0.413, "slab_gap_eV": 3.281, "highest_filled_state_shares": {"Si": 0.0, "O": 0.91, "Hf": 0.05, "Rb": 0.04}, "lowest_empty_state_shares": {"Si": 0.1, "O": 0.54, "Hf": 0.05, "Rb": 0.31}, "threshold_shift_V": -2.266, "largest_force_left_eV_per_angstrom": 0.115, "dopants": {"Rb": {"effective_coordination_number": 4.83, "oxygen_bond_angstrom": 2.846, "share_of_its_oxygens_on_Si": 0.46, "share_of_its_oxygens_on_Hf": 0.54}}, "Si_O_Si_bridges": 46, "oxygens_on_one_Si": 4, "O_O_bonds": 0}, "structure_from_the_learned_potentials": {"cell_angstrom": [10.5, 10.5, 29.0], "elements": "Si Si Si O O O O O Si O O O O O O O O O Si O Si O O O Si O O O O O Si O Si O O Si Si O Si Si Si O O O Si O O O Si O O Si O Si Si O O O O O O O O Si O O O Si Si O Si Si Hf O O Hf Hf O Hf O O O O O O Hf O Hf O Hf Hf O O Hf Hf O O O O Hf O O Hf O O O O Hf Hf Hf O Hf O O O O O Hf O O O O O Hf O Hf Hf O Hf O O O Hf O Hf O O O O O Hf O O O Rb O Rb Rb Rb O O Rb Rb Rb Rb O", "tags": "101000110010010110110100101010110101100011110110011011010001100101011000122122212221121222221212122211121121112211112121112121221111222221211121111111111111", "positions_angstrom": [[4.734, 8.319, 11.161], [5.356, 6.507, 5.678], [5.362, 1.906, 8.993], [4.18, 5.397, 5.517], [1.628, 4.806, 5.445], [1.114, 8.47, 7.612], [4.38, 3.016, 9.694], [4.895, 4.265, 12.537], [8.049, 5.33, 5.89], [6.78, 2.412, 8.343], [5.749, 1.724, 12.586], [6.089, 2.103, 5.826], [2.906, 4.525, 7.741], [5.573, 9.438, 11.96], [0.042, 10.028, 5.813], [8.639, 3.012, 11.135], [4.877, 6.908, 12.047], [6.75, 5.894, 5.085], [2.967, 5.593, 8.967], [6.896, 10.357, 14.001], [1.043, 8.726, 6.02], [5.392, 8.063, 9.672], [2.514, 9.02, 5.46], [9.442, 9.755, 8.146], [0.596, 1.72, 9.335], [4.476, 9.098, 7.364], [3.157, 8.598, 11.005], [7.927, 3.803, 6.398], [1.498, 9.767, 12.748], [8.487, 1.21, 6.595], [9.688, 4.035, 10.479], [2.137, 1.389, 9.765], [0.017, 8.71, 8.77], [10.444, 4.938, 11.643], [3.513, 2.834, 5.804], [3.539, 1.8, 10.453], [9.013, 1.426, 11.554], [0.571, 7.324, 5.359], [4.574, 1.642, 6.177], [4.758, 7.742, 8.198], [4.51, 2.697, 13.0], [10.018, 0.992, 10.309], [4.85, 0.788, 10.145], [3.279, 2.2, 11.997], [0.358, 5.767, 5.798], [0.346, 3.299, 9.612], [0.762, 9.181, 10.112], [5.62, 6.753, 7.261], [9.351, 6.058, 8.324], [1.586, 5.759, 9.818], [8.896, 5.02, 9.468], [4.083, 9.208, 5.783], [4.094, 5.389, 10.127], [1.262, 5.866, 11.403], [9.804, 0.37, 7.017], [9.634, 7.412, 9.156], [4.896, 7.964, 5.059], [0.142, 5.61, 7.419], [4.504, 1.344, 7.782], [7.67, 0.452, 11.411], [2.585, 5.435, 12.27], [0.369, 1.413, 7.722], [4.37, 0.25, 5.359], [4.155, 5.464, 11.738], [9.456, 5.36, 5.063], [0.913, 7.364, 11.898], [3.315, 7.041, 8.364], [1.603, 8.858, 11.489], [6.461, 0.233, 12.531], [8.207, 6.273, 7.21], [3.06, 4.377, 6.118], [7.349, 2.369, 6.807], [6.452, 7.636, 18.707], [9.942, 5.204, 23.885], [6.445, 8.011, 23.94], [8.232, 10.21, 19.767], [1.196, 9.162, 23.509], [9.944, 10.454, 23.886], [8.193, 3.912, 23.514], [6.433, 3.823, 20.136], [1.194, 7.692, 22.119], [1.192, 5.168, 21.927], [2.943, 5.204, 23.881], [1.29, 1.08, 18.296], [8.106, 1.083, 18.277], [2.944, 1.328, 22.411], [6.42, 9.068, 20.115], [8.196, 9.161, 23.514], [6.441, 2.762, 23.941], [6.443, 1.325, 22.416], [1.193, 3.912, 23.509], [8.191, 2.441, 22.127], [6.412, 6.345, 20.27], [2.945, 6.578, 22.411], [8.235, 4.943, 19.741], [4.702, 10.418, 21.928], [9.966, 6.285, 20.201], [2.945, 8.014, 23.936], [4.699, 5.168, 21.929], [4.694, 3.912, 23.511], [7.977, 3.605, 18.117], [2.977, 6.334, 20.289], [1.17, 10.199, 19.77], [8.194, 7.691, 22.125], [4.678, 6.318, 18.264], [8.039, 8.837, 18.191], [8.193, 5.165, 21.931], [2.965, 7.643, 18.751], [9.972, 7.623, 18.31], [2.953, 2.377, 18.73], [4.696, 7.692, 22.123], [9.942, 1.326, 22.414], [2.98, 1.085, 20.288], [2.961, 3.82, 20.129], [9.97, 7.667, 16.406], [2.984, 9.075, 20.149], [8.193, 10.416, 21.931], [6.448, 2.4, 18.725], [6.443, 5.202, 23.888], [9.943, 1.043, 20.214], [4.694, 8.799, 18.191], [1.39, 8.826, 18.182], [1.192, 10.417, 21.927], [9.987, 2.287, 18.241], [9.947, 8.014, 23.937], [4.707, 10.206, 19.798], [4.698, 9.162, 23.512], [1.192, 2.441, 22.12], [1.171, 4.942, 19.731], [9.915, 2.333, 16.351], [6.423, 1.089, 20.283], [9.952, 3.81, 19.715], [6.445, 6.576, 22.415], [4.694, 2.443, 22.121], [9.943, 6.577, 22.413], [6.444, 10.452, 23.89], [2.945, 10.455, 23.879], [8.131, 6.337, 18.287], [2.942, 2.764, 23.935], [4.699, 1.077, 18.27], [4.699, 4.955, 19.806], [4.123, 2.607, 14.521], [9.944, 2.764, 23.938], [1.319, 6.319, 18.25], [7.746, 2.586, 14.62], [9.542, 1.409, 13.019], [4.729, 10.498, 15.707], [9.596, 5.042, 16.104], [8.933, 10.12, 15.774], [4.693, 3.545, 18.226], [9.956, 9.071, 19.833], [1.328, 1.639, 14.215], [1.492, 8.051, 14.848], [8.368, 8.129, 11.579], [3.768, 4.836, 15.978], [1.422, 3.59, 18.107]]}, "structure_after_r2SCAN": {"cell_angstrom": [10.5, 10.5, 29.0], "elements": "Si Si Si O O O O O Si O O O O O O O O O Si O Si O O O Si O O O O O Si O Si O O Si Si O Si Si Si O O O Si O O O Si O O Si O Si Si O O O O O O O O Si O O O Si Si O Si Si Hf O O Hf Hf O Hf O O O O O O Hf O Hf O Hf Hf O O Hf Hf O O O O Hf O O Hf O O O O Hf Hf Hf O Hf O O O O O Hf O O O O O Hf O Hf Hf O Hf O O O Hf O Hf O O O O O Hf O O O Rb O Rb Rb Rb O O Rb Rb Rb Rb O", "tags": "101000110010010110110100101010110101100011110110011011010001100101011000122122212221121222221212122211121121112211112121112121221111222221211121111111111111", "positions_angstrom": [[4.791, 8.287, 11.144], [5.356, 6.507, 5.678], [5.373, 1.897, 8.99], [4.18, 5.397, 5.517], [1.628, 4.806, 5.445], [1.114, 8.47, 7.612], [4.389, 3.008, 9.674], [5.023, 4.213, 12.431], [8.049, 5.33, 5.89], [6.78, 2.412, 8.343], [5.833, 1.646, 12.621], [6.089, 2.103, 5.826], [2.906, 4.525, 7.741], [5.599, 9.421, 11.934], [0.042, 10.028, 5.813], [8.689, 2.998, 11.113], [4.9, 6.876, 12.03], [6.75, 5.894, 5.085], [3.002, 5.585, 8.961], [7.151, 10.21, 13.835], [1.043, 8.726, 6.02], [5.416, 8.045, 9.648], [2.514, 9.02, 5.46], [9.442, 9.755, 8.146], [0.638, 1.718, 9.322], [4.476, 9.098, 7.364], [3.216, 8.597, 10.987], [7.927, 3.803, 6.398], [1.485, 9.726, 12.712], [8.487, 1.21, 6.595], [9.734, 4.025, 10.465], [2.172, 1.372, 9.759], [0.017, 8.71, 8.77], [10.505, 4.896, 11.646], [3.513, 2.834, 5.804], [3.574, 1.782, 10.445], [9.029, 1.401, 11.481], [0.571, 7.324, 5.359], [4.574, 1.642, 6.177], [4.758, 7.742, 8.198], [4.621, 2.676, 12.974], [10.053, 0.975, 10.257], [4.884, 0.778, 10.13], [3.372, 2.168, 11.99], [0.358, 5.767, 5.798], [0.393, 3.294, 9.596], [0.796, 9.146, 10.102], [5.62, 6.753, 7.261], [9.351, 6.058, 8.324], [1.629, 5.713, 9.813], [8.929, 4.996, 9.454], [4.083, 9.208, 5.783], [4.165, 5.382, 10.079], [1.338, 5.803, 11.401], [9.804, 0.37, 7.017], [9.641, 7.408, 9.155], [4.896, 7.964, 5.059], [0.142, 5.61, 7.419], [4.504, 1.344, 7.782], [7.684, 0.456, 11.256], [2.667, 5.322, 12.231], [0.369, 1.413, 7.722], [4.37, 0.25, 5.359], [4.234, 5.414, 11.691], [9.456, 5.36, 5.063], [1.043, 7.308, 11.879], [3.315, 7.041, 8.364], [1.664, 8.82, 11.46], [6.564, 0.176, 12.446], [8.207, 6.273, 7.21], [3.06, 4.377, 6.118], [7.349, 2.369, 6.807], [6.924, 7.74, 18.241], [10.429, 5.306, 23.406], [6.932, 8.113, 23.461], [8.712, 10.314, 19.288], [1.682, 9.264, 23.03], [10.431, 10.556, 23.407], [8.679, 4.013, 23.035], [6.903, 3.919, 19.694], [1.681, 7.794, 21.64], [1.679, 5.27, 21.448], [3.429, 5.306, 23.402], [1.767, 1.189, 17.789], [8.574, 1.189, 17.797], [3.431, 1.43, 21.932], [6.905, 9.162, 19.639], [8.682, 9.263, 23.035], [6.927, 2.864, 23.462], [6.93, 1.427, 21.937], [1.68, 4.014, 23.03], [8.678, 2.543, 21.648], [6.897, 6.44, 19.782], [3.431, 6.68, 21.932], [8.695, 5.046, 19.282], [5.189, 10.52, 21.449], [10.447, 6.401, 19.695], [3.431, 8.116, 23.457], [5.186, 5.27, 21.45], [5.181, 4.014, 23.032], [8.436, 3.716, 17.676], [3.455, 6.428, 19.814], [1.653, 10.31, 19.277], [8.681, 7.793, 21.646], [5.146, 6.433, 17.791], [8.53, 8.929, 17.723], [8.68, 5.267, 21.452], [3.449, 7.752, 18.303], [10.42, 7.692, 17.863], [3.44, 2.481, 18.265], [5.183, 7.794, 21.644], [10.428, 1.428, 21.934], [3.451, 1.18, 19.799], [3.445, 3.917, 19.66], [10.391, 7.673, 15.935], [3.453, 9.177, 19.683], [8.68, 10.518, 21.452], [6.91, 2.508, 18.291], [6.93, 5.304, 23.409], [10.428, 1.146, 19.715], [5.168, 8.912, 17.733], [1.886, 8.942, 17.668], [1.679, 10.519, 21.448], [10.464, 2.437, 17.811], [10.434, 8.116, 23.458], [5.19, 10.306, 19.342], [5.184, 9.264, 23.032], [1.678, 2.543, 21.64], [1.66, 5.053, 19.267], [10.31, 2.546, 15.926], [6.912, 1.175, 19.81], [10.427, 3.931, 19.273], [6.932, 6.678, 21.936], [5.181, 2.545, 21.642], [10.43, 6.679, 21.933], [6.931, 10.554, 23.41], [3.432, 10.557, 23.4], [8.595, 6.43, 17.809], [3.428, 2.866, 23.456], [5.189, 1.186, 17.821], [5.178, 5.06, 19.337], [4.227, 2.648, 14.487], [10.431, 2.866, 23.459], [1.831, 6.426, 17.769], [7.836, 2.431, 14.732], [9.559, 1.285, 12.941], [4.894, 10.479, 15.437], [9.579, 5.184, 15.485], [9.452, 10.188, 15.398], [5.173, 3.66, 17.764], [10.448, 9.174, 19.334], [1.464, 1.706, 14.028], [2.086, 8.114, 14.832], [8.909, 8.424, 12.243], [3.654, 4.958, 15.752], [1.896, 3.701, 17.664]]}, "run_times": ["melt and quench of 2 cells with the learned potential PET-MAD, 64 runs (156 atoms): 2,021 to 5,232 s each on 4 vCPUs (AMD EPYC, Intel Xeon).", "r²SCAN relaxation, 121 runs (156 atoms): 140 to 1,164 s each on 16 vCPUs (AMD EPYC, Intel Xeon).", "HSE06 single point, 4 runs (156 atoms): 389 to 1,005 s each on 16 vCPUs (AMD EPYC, Intel Xeon)."]}